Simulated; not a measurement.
{"formula": "VMo4Rh5", "space_group": "Pmmm", "property": "optical response and colour of a metal", "method": {"name": "r²SCAN", "program": "dft", "known_error": "In our tests on 21 metals, its reflectance near 633 nm missed the measured one by 4 percentage points in the median, but by 19 to 28 in copper, TiN and AuAl₂, and in an earlier test by 38 in VN."}, "notes": ["The spectrum is that of independent particles, without local fields or spin–orbit coupling. The free electrons' damping isn't calculated, but taken as 0.1 eV. The transitions between bands are smeared by 0.1 eV, and their lifetimes, which would smooth peaks and dips, are left out.", "A reflectance is a flat surface's at normal incidence, and the colour is that of its mirror reflection in daylight. They and ε are means over polarisations. The film is free-standing and has that mean ε, and the sunlight is AM1.5G. The sphere is far smaller than the wavelength, and a value for a range is a mean over photon energy.", "The lowest plasmon is taken as the first energy at which ε₁ rises through zero with an ε₂ under 2, or under 5 if that zero is sharp. The strongest peak of energy loss can lie far higher. Over 8 eV ε₁ often grazes zero, so the plasmon can be many eV wide, and another zero could have counted. Its energy hasn't been tested against measurement."], "values": {"unscreened_plasma_energy_of_free_electrons_eV": 6.68, "least_unscreened_plasma_energy_over_polarisations_eV": 6.19, "polarisation_of_plasmon_and_onset": "along a", "lowest_plasmon_eV": 10.12, "interband_onset_eV": null, "reflectance_percent": {"450 nm": 67, "550 nm": 66, "633 nm": 67, "650 nm": 67}, "permittivity_at_633_nm": {"ε1": -4.7, "ε2": 43}, "interband_ε2": {"0.5 eV": 39, "0.75 eV": 29, "1 eV": 39, "1.25 eV": 48, "1.5 eV": 51, "2 eV": 42, "3 eV": 27, "5 eV": 10}, "plasmonic_quality_−ε1/ε2_at_633_nm": 0.11, "colour_CIELAB": {"L*": 85, "a*": 0, "b*": -1, "C*": 1}, "sunlight_absorbed_by_an_opaque_piece_percent": 31, "daylight_through_a_10_nm_film_percent": 9, "width_of_hyperbolic_range_eV": 0.0, "absorption_of_a_small_sphere_in_water_um2_per_um3": {"400 to 700 nm": 7.2, "700 to 1350 nm": 2.9}, "mean_interband_ε2_from_800_to_2500_nm": 40}, "structure": {"cell": {"a": 2.724, "b": 3.858, "c": 13.591}, "sites": [["V", "1a", 0, 0, 0], ["Mo", "2q", 0, 0, 0.1972], ["Mo", "2q", 0, 0, 0.3982], ["Rh", "1h", 0.5, 0.5, 0.5], ["Rh", "2t", 0.5, 0.5, 0.0977], ["Rh", "2t", 0.5, 0.5, 0.2992]], "relaxed_in": "r²SCAN", "starting_structure": "a calculated one from the Alexandria database"}, "ground_state": {"method": "r²SCAN", "program": "dft", "energy_above_hull_meV_per_atom": 24, "magnetic_order": "none"}, "notes_on_the_results": {"notes": ["The free electrons' plasma energy is 6.68 eV (7.0 along a, 6.9 along b and 6.2 along c). The plasmon is given for light polarised along a, where the crystal conducts best. That polarisation's ε₁ first rises through zero at 1.05 eV, but with an ε₂ of 49 that is too damped to count as a plasmon. The lowest zero that is sharp, or has little loss, is the plasmon at 10.12 eV.", "Up to 8 eV, the mean ε₂ of the transitions between bands has a local peak of 51 at 1.5 eV. For light polarised along a, the ε₂ of the transitions between bands is already over 1 at 0.3 eV, the lowest energy that is looked at, so no onset is given. A clear window, in which it stays under 1 just above the plasmon, is looked for only where the plasmon lies under 5 eV.", "At 633 nm, depending on the polarisation, it reflects 69% along a, 63% along b and 69% along c, a contrast of 6 points.", "The absorption of a small sphere of it in water has no strong, clear peak between 0.5 and 5 eV, but rises to 37 μm² per μm³ by 5 eV. The sphere's plasmon needs ε₁ near −3.5 and a small ε₂.", "From 2.11 eV to 2.60 eV, ε₁ is negative for one polarisation and positive for another, and that is the widest of several such stretches. But to count as hyperbolic it has to be larger in size than ε₂ in both, and no such range is 0.05 eV wide. Within that stretch it comes nearest at 2.36 eV, where ε is −14 + 42i along a, 2.7 + 30i along b and −13 + 42i along c."]}, "run_times": {"this_property": ["r²SCAN single point with independent-particle optics (10 atoms, 468 k-points, 234-point k-mesh for the optics, 175 bands, k·p interpolation between the k-points): 2.7 min on 4 vCPUs (AMD EPYC)."]}}